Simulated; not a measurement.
{"formula": "Rh4ZnGa3", "space_group": "Pmmm", "property": "Bader charges", "method": {"name": "r²SCAN, with Bader's analysis of the density", "program": "our DFT code", "known_error": "In our tests on over 100 crystals, our DFT code's and VASP's mean charges of an element differed by 0.01 e in the median, and by about 0.3 e at most, in perchlorates, where our DFT code's match a calculation with all the electrons."}, "notes": ["A Bader charge is not an oxidation state: in a salt it's usually smaller, and in an alloy it also counts how the atoms share the space.", "Our own script averages the atoms' charges, and gives any maximum of the density on a bond between two like atoms of a non-metal or metalloid to those atoms.", "Electrons between the atoms, as in an electride, count as an atom's unless the density has a maximum there."], "values": {"mean_charges_e": {"Rh": -0.63, "Zn": 0.51, "Ga": 0.67}, "mean_basin_volumes_Å3": {"Rh": 16.2, "Zn": 10.4, "Ga": 10.7}}, "structure": {"cell": {"a": 2.994, "b": 4.237, "c": 8.466}, "sites": [["Rh", "1a", 0, 0, 0], ["Rh", "1c", 0, 0, 0.5], ["Rh", "2r", 0, 0.5, 0.2559], ["Zn", "1f", 0.5, 0.5, 0], ["Ga", "1h", 0.5, 0.5, 0.5], ["Ga", "2s", 0.5, 0, 0.2449]], "relaxed_in": "r²SCAN", "starting_structure": "a calculated one from the Alexandria database"}, "ground_state": {"method": "r²SCAN", "program": "our DFT code", "energy_above_hull_meV_per_atom": 8, "magnetic_order": "none"}, "notes_on_the_results": {"notes": ["The remaining notes are on the crystal's structure and ground state.", "The crystal lies 8 meV per atom above another structure of this formula, one built by analogy with a form of Mg₃Rh₄Zn, in space group R-3m."]}, "run_times": {"this_property": ["Our DFT code, r²SCAN single point with Bader charges (8 atoms, 840 k-points): 22 s on 4 vCPUs (AMD EPYC)."]}}